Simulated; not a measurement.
{"material": "amorphous SiO₂/largely crystalline HfO₂ with an oxide layer of 50% Ba and 50% Yb", "family": "dipole layers between amorphous silica and largely crystalline hafnia", "design": {"dopant": "Ba", "codopant": "Yb", "share": 50}, "added_cations_1e14_per_cm2": {"Ba": 3.63, "Yb": 3.63}, "method": "Learned potentials made this structure. NEP89 quenched the two films, and PET-MAD relaxed them, and then, with every mass set to 25 u, melted the middle of the stack at 5000 K, held it at 3200 K for 4.5 ps, cooled it to 1400 K in 9 ps and then to 100 K, and relaxed it. r²SCAN in VASP at 420 eV (PAW, Γ point, dipole correction) then relaxed it for up to 12 steps, towards 0.12 eV/Å. Atoms tagged 0 stayed where the potentials put them, and those tagged 2 moved as one body. A threshold shift is the vacuum step of a blank, which is the same stack with a layer of HfO₂, less this stack's. The learned potential is poor for open 4f shells, so it melted Lu in place of Yb, and only the DFT relaxation tells the two apart. There Yb is trivalent, with its 4f electrons held in the core, so their levels are left out of the gap. Our DFT code has no PAW file of Eu, Gd or Yb with 4f in the core, so VASP calculated these cells. The undoped ones are our DFT code's.", "check_against_measurements": "This method missed its check: for six elements, differences between mean shifts were 0.32 V off, where 0.25 was allowed and predicting no change gives 0.44. That supports a large change's direction, and not its size. The other quantities are unchecked. No measured shift was compared for Ba. No measured shift was compared for Yb.", "limits": "There is no silicon channel, gate metal or fixed charge, and the layer was put at the interface by hand. The potentials have no explicit long-range electrostatics. PET-MAD's energies favour large dipoles more than r²SCAN's do, so it probably exaggerates differences between layers. The slab's free faces can set its gap. The melt's height is fixed by an assumed volume for each oxide, which the added thickness mostly repeats.", "note": "This is one small glass. Its step scatters from glass to glass by 0.6 to 1.2 V, depending on the layer, so only the mean of many is a prediction. A state's shares are of its weight inside VASP's PAW spheres, and another division would give other shares.", "zero_of_the_shifts": "The blank only adds HfO₂ to HfO₂, which should shift nothing, yet its vacuum step lies 0.26 ± 0.05 V from that of the stack with no layer, for an unknown cause. So the zero of these shifts is unsure by about that much, and those from the blank were mostly more negative than the measured ones.", "threshold_shift_of_all_cells_V": {"mean": -0.922, "standard_error": 0.08, "cells": 127, "mean_from_the_stack_with_no_layer": -0.654}, "r2SCAN": {"vacuum_step_hafnia_less_silica_eV": -0.723, "slab_gap_eV": 4.123, "highest_filled_state_shares": {"O": 0.91, "Si": 0.0, "Hf": 0.07, "Ba": 0.0, "Yb": 0.02}, "lowest_empty_state_shares": {"O": 0.39, "Si": 0.2, "Hf": 0.19, "Ba": 0.05, "Yb": 0.17}, "threshold_shift_V": -0.293, "largest_force_left_eV_per_angstrom": 0.075, "dopants": {"Ba": {"effective_coordination_number": 5.61, "oxygen_bond_angstrom": 2.725, "share_of_its_oxygens_on_Si": 0.67, "share_of_its_oxygens_on_Hf": 0.5}, "Yb": {"effective_coordination_number": 5.58, "oxygen_bond_angstrom": 2.22, "share_of_its_oxygens_on_Si": 0.48, "share_of_its_oxygens_on_Hf": 0.62}}, "Si_O_Si_bridges": 39, "oxygens_on_one_Si": 18, "O_O_bonds": 0}, "structure_from_the_learned_potentials": {"cell_angstrom": [10.5, 10.5, 30.0], "elements": "O Si O O O Si Si Si Si O O Si O O O O Si O O O O O O Si O Si O O O O O Si O O O O Si O O Si O O Si O Si Si O O O Si Si Si Si O Si Si O Si O O O Si Si O O O O O O O O O O Hf O O O Hf Hf Hf O O O Hf O O O O Hf Hf Hf Hf O Hf Hf O O O O O Hf Hf O O O Hf Hf Hf O O O O O O O Hf O O O O O O O Hf O O Hf Hf Hf O O Hf O O O O Hf O O O O O O Hf Ba Yb O Ba O O O Yb O O Yb Ba O O Ba O O Yb", "tags": "100111011111110000011000110101110111101010111000010100011101000001110001222211122121211111112122112221212221222211121112211212122111221122112212111111111111111111", "positions_angstrom": [[5.324, 8.771, 12.779], [4.524, 10.298, 6.152], [1.972, 4.996, 6.698], [3.237, 0.153, 9.999], [2.193, 5.394, 11.061], [9.773, 4.458, 10.016], [3.104, 3.962, 7.268], [6.531, 5.414, 12.143], [5.14, 8.036, 11.305], [0.943, 7.909, 10.858], [5.732, 5.731, 13.622], [2.146, 6.976, 11.569], [3.638, 1.176, 12.401], [7.252, 2.423, 10.228], [4.598, 0.019, 7.79], [3.506, 0.895, 5.488], [0.924, 6.164, 7.163], [7.426, 4.479, 6.545], [9.435, 8.549, 8.862], [9.796, 5.631, 14.874], [8.197, 1.679, 12.592], [1.912, 10.171, 7.093], [0.801, 6.593, 8.732], [9.848, 1.529, 6.496], [7.951, 4.872, 12.558], [5.398, 4.586, 14.817], [3.828, 8.836, 5.927], [9.602, 3.142, 10.987], [4.62, 3.964, 6.601], [0.724, 4.144, 9.333], [6.483, 9.493, 18.185], [10.347, 7.372, 9.756], [3.237, 8.404, 8.446], [8.289, 1.484, 19.606], [6.222, 3.274, 14.422], [7.187, 4.833, 18.684], [3.512, 1.542, 10.852], [7.57, 10.186, 7.745], [5.658, 4.307, 11.34], [2.565, 8.672, 6.972], [6.261, 6.844, 11.379], [9.697, 3.078, 6.902], [10.104, 1.451, 16.2], [2.424, 2.795, 10.706], [6.905, 4.158, 17.214], [2.15, 1.126, 6.371], [9.974, 0.565, 7.809], [9.91, 5.659, 6.779], [6.497, 2.114, 7.132], [2.224, 4.217, 9.931], [7.138, 0.727, 6.561], [8.524, 1.835, 11.014], [8.919, 4.444, 7.25], [8.658, 4.427, 8.869], [4.135, 9.626, 9.074], [5.942, 3.317, 10.079], [5.341, 9.027, 10.025], [9.334, 7.194, 15.016], [6.092, 4.233, 8.747], [3.607, 7.572, 11.163], [2.488, 2.455, 7.267], [8.942, 10.105, 8.627], [6.124, 3.7, 7.204], [1.508, 7.546, 6.489], [8.492, 1.073, 5.716], [4.78, 2.206, 10.074], [8.873, 0.448, 10.115], [9.658, 6.051, 10.516], [3.309, 4.565, 8.733], [6.03, 0.002, 5.616], [0.724, 1.404, 5.639], [3.822, 4.611, 14.959], [3.539, 2.722, 22.694], [5.29, 3.839, 22.975], [0.043, 5.249, 22.493], [5.283, 5.21, 24.444], [2.461, 6.323, 20.306], [6.744, 2.776, 19.739], [6.0, 7.751, 14.378], [7.042, 1.256, 24.084], [7.04, 10.499, 22.503], [3.816, 10.322, 15.836], [1.788, 10.46, 24.456], [7.112, 5.78, 20.487], [7.037, 7.973, 22.685], [3.283, 2.334, 19.789], [1.326, 6.542, 16.858], [2.1, 9.308, 20.831], [3.721, 7.852, 19.975], [3.69, 0.507, 20.432], [0.087, 9.685, 20.162], [3.394, 4.37, 20.214], [3.528, 5.25, 22.493], [0.319, 6.002, 20.34], [8.793, 3.838, 22.978], [8.786, 5.212, 24.445], [10.389, 4.675, 18.938], [10.235, 2.406, 17.588], [8.795, 10.46, 24.455], [5.29, 10.46, 24.458], [5.287, 9.09, 22.985], [3.129, 5.751, 16.718], [3.536, 10.498, 22.501], [3.698, 9.982, 18.714], [0.042, 2.723, 22.696], [3.533, 6.501, 24.079], [1.79, 3.84, 22.981], [10.025, 2.66, 19.627], [0.041, 0.0, 22.497], [0.036, 7.974, 22.688], [5.293, 2.403, 24.504], [1.782, 7.653, 24.508], [8.475, 3.76, 20.772], [5.426, 6.8, 20.223], [3.596, 4.663, 18.292], [3.541, 1.253, 24.084], [5.435, 4.042, 20.805], [1.979, 6.956, 13.137], [3.706, 7.515, 17.996], [1.792, 2.402, 24.512], [5.288, 7.65, 24.506], [8.874, 6.556, 20.561], [6.412, 9.26, 15.618], [7.035, 6.503, 24.074], [8.899, 7.664, 16.617], [7.032, 5.249, 22.489], [4.685, 9.077, 17.03], [8.788, 9.091, 22.981], [0.042, 1.251, 24.085], [8.613, 0.742, 16.071], [8.225, 3.976, 16.322], [8.058, 9.548, 16.972], [7.044, 2.724, 22.691], [8.783, 7.652, 24.505], [5.618, 1.259, 20.321], [1.489, 3.994, 20.857], [1.786, 9.091, 22.982], [3.535, 7.973, 22.694], [0.496, 7.828, 19.313], [6.211, 2.781, 17.767], [1.786, 5.211, 24.455], [8.791, 2.403, 24.511], [8.815, 9.287, 20.923], [0.036, 6.504, 24.078], [5.782, 0.846, 13.74], [10.397, 4.622, 16.782], [1.833, 4.128, 16.271], [2.053, 9.517, 13.972], [0.662, 1.087, 19.886], [10.217, 2.59, 14.995], [4.442, 7.439, 15.601], [8.406, 3.468, 14.105], [5.051, 9.294, 20.887], [7.947, 7.437, 14.2], [7.006, 10.12, 20.236], [2.867, 1.957, 17.236], [5.906, 5.114, 16.297], [0.788, 0.324, 16.213], [1.599, 4.345, 13.663], [0.014, 8.297, 14.904], [9.557, 9.729, 18.286], [0.471, 8.436, 17.157]]}, "structure_after_r2SCAN": {"cell_angstrom": [10.5, 10.5, 30.0], "elements": "O Si O O O Si Si Si Si O O Si O O O O Si O O O O O O Si O Si O O O O O Si O O O O Si O O Si O O Si O Si Si O O O Si Si Si Si O Si Si O Si O O O Si Si O O O O O O O O O O Hf O O O Hf Hf Hf O O O Hf O O O O Hf Hf Hf Hf O Hf Hf O O O O O Hf Hf O O O Hf Hf Hf O O O O O O O Hf O O O O O O O Hf O O Hf Hf Hf O O Hf O O O O Hf O O O O O O Hf Ba Yb O Ba O O O Yb O O Yb Ba O O Ba O O Yb", "tags": "100111011111110000011000110101110111101010111000010100011101000001110001222211122121211111112122112221212221222211121112211212122111221122112212111111111111111111", "positions_angstrom": [[5.303, 8.722, 12.656], [4.524, 10.298, 6.152], [1.972, 4.996, 6.698], [3.204, 0.126, 9.989], [2.177, 5.395, 11.025], [9.758, 4.467, 10.026], [3.104, 3.962, 7.268], [6.479, 5.397, 11.984], [5.144, 8.004, 11.192], [0.954, 7.912, 10.858], [5.693, 5.73, 13.446], [2.182, 6.974, 11.534], [3.574, 1.192, 12.366], [7.24, 2.416, 10.214], [4.598, 0.019, 7.79], [3.506, 0.895, 5.488], [0.924, 6.164, 7.163], [7.426, 4.479, 6.545], [9.435, 8.549, 8.862], [9.695, 5.583, 14.625], [8.214, 1.65, 12.557], [1.912, 10.171, 7.093], [0.801, 6.593, 8.732], [9.848, 1.529, 6.496], [7.903, 4.822, 12.317], [5.355, 4.561, 14.607], [3.828, 8.836, 5.927], [9.611, 3.128, 10.972], [4.62, 3.964, 6.601], [0.703, 4.151, 9.318], [6.404, 9.457, 17.907], [10.352, 7.383, 9.757], [3.237, 8.404, 8.446], [8.186, 1.449, 19.33], [6.197, 3.266, 14.201], [7.069, 4.787, 18.446], [3.482, 1.532, 10.811], [7.57, 10.186, 7.745], [5.538, 4.273, 11.276], [2.565, 8.672, 6.972], [6.246, 6.804, 11.179], [9.697, 3.078, 6.902], [10.07, 1.423, 15.985], [2.408, 2.789, 10.652], [6.838, 4.112, 16.98], [2.15, 1.126, 6.371], [9.974, 0.565, 7.809], [9.91, 5.659, 6.779], [6.497, 2.114, 7.132], [2.206, 4.22, 9.906], [7.138, 0.727, 6.561], [8.522, 1.828, 10.988], [8.919, 4.444, 7.25], [8.658, 4.427, 8.869], [4.135, 9.626, 9.074], [5.908, 3.277, 10.049], [5.378, 9.05, 9.963], [9.273, 7.164, 14.763], [6.092, 4.233, 8.747], [3.612, 7.549, 11.015], [2.488, 2.455, 7.267], [8.942, 10.105, 8.627], [6.124, 3.7, 7.204], [1.508, 7.546, 6.489], [8.492, 1.073, 5.716], [4.764, 2.145, 10.008], [8.868, 0.44, 10.101], [9.659, 6.064, 10.508], [3.309, 4.565, 8.733], [6.03, 0.002, 5.616], [0.724, 1.404, 5.639], [3.783, 4.567, 14.755], [3.364, 2.666, 22.343], [5.114, 3.783, 22.624], [-0.132, 5.193, 22.143], [5.108, 5.154, 24.093], [2.235, 6.284, 20.037], [6.662, 2.746, 19.491], [5.957, 7.714, 14.245], [6.867, 1.2, 23.734], [6.865, 10.443, 22.152], [3.818, 10.318, 15.5], [1.613, 10.404, 24.106], [6.872, 5.78, 20.184], [6.862, 7.917, 22.335], [3.187, 2.382, 19.44], [1.175, 6.498, 16.609], [1.949, 9.254, 20.475], [3.462, 7.825, 19.731], [3.552, 0.556, 20.095], [-0.084, 9.672, 19.854], [3.25, 4.383, 19.916], [3.353, 5.194, 22.143], [0.091, 6.001, 20.045], [8.618, 3.782, 22.627], [8.611, 5.156, 24.094], [10.222, 4.658, 18.664], [10.209, 2.366, 17.365], [8.62, 10.404, 24.104], [5.115, 10.404, 24.107], [5.112, 9.034, 22.634], [3.008, 5.796, 16.449], [3.362, 10.442, 22.15], [3.63, 10.198, 18.331], [-0.133, 2.667, 22.345], [3.358, 6.445, 23.728], [1.615, 3.784, 22.631], [9.968, 2.644, 19.392], [-0.134, -0.056, 22.146], [-0.139, 7.918, 22.338], [5.118, 2.347, 24.154], [1.607, 7.597, 24.158], [8.366, 3.701, 20.491], [5.147, 6.722, 19.917], [3.525, 4.778, 18.022], [3.366, 1.197, 23.734], [5.292, 4.019, 20.487], [2.088, 6.959, 13.104], [3.362, 7.691, 17.737], [1.617, 2.346, 24.161], [5.113, 7.594, 24.156], [8.65, 6.507, 20.259], [6.366, 9.265, 15.385], [6.86, 6.447, 23.723], [8.827, 7.662, 16.353], [6.857, 5.193, 22.139], [4.581, 9.122, 16.804], [8.613, 9.035, 22.63], [-0.133, 1.195, 23.734], [8.58, 0.716, 15.816], [8.181, 3.923, 16.128], [7.992, 9.533, 16.713], [6.869, 2.668, 22.34], [8.608, 7.596, 24.155], [5.482, 1.265, 20.053], [1.329, 3.904, 20.52], [1.611, 9.035, 22.631], [3.36, 7.917, 22.344], [0.289, 7.79, 19.036], [6.118, 2.737, 17.502], [1.611, 5.155, 24.105], [8.616, 2.347, 24.161], [8.647, 9.251, 20.594], [-0.139, 6.448, 23.728], [5.803, 0.787, 13.638], [10.328, 4.59, 16.536], [1.781, 4.146, 16.02], [1.937, 9.635, 13.71], [0.575, 1.057, 19.659], [10.206, 2.586, 14.8], [4.436, 7.379, 15.502], [8.391, 3.489, 13.94], [4.864, 9.262, 20.538], [7.881, 7.401, 13.95], [6.841, 10.106, 19.938], [2.941, 2.018, 16.896], [5.897, 5.108, 16.058], [0.755, 0.295, 15.952], [1.567, 4.239, 13.474], [-0.041, 8.257, 14.636], [9.505, 9.741, 17.986], [0.432, 8.423, 16.885]]}, "run_times": ["melt and quench of 2 cells with the learned potential PET-MAD, 64 runs (162 atoms): 2,030 to 5,521 s each on 4 vCPUs (AMD EPYC, Intel Xeon).", "r²SCAN relaxation in VASP, 128 runs (162 atoms): 865 to 6,816 s each on 16 vCPUs (AMD EPYC, Intel Xeon).", "HSE06 single point in VASP, 4 runs (162 atoms): 1,138 to 2,024 s each on 16 vCPUs (AMD EPYC, Intel Xeon)."]}